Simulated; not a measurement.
{"formula": "NiV2Se4", "space_group": "P-3m1", "property": "magnetic ordering temperature, exchange couplings and magnons", "method": {"name": "r²SCAN linear response, with a classical Monte Carlo", "program": "The DFT code and UppASD 6.0.2"}, "notes": ["These values belong to the calculated collinear order, which may well not be the real one, and another order would have others.", "The spins are turned slightly, with all the electrons free to relax, and the energy is mapped on E = −Σ J e·e over pairs of unit vectors, so a positive J favours parallel spins.", "The Curie–Weiss temperature is much rougher than an ordering temperature, and can have the wrong sign where couplings compete.", "A coupling's neighbours are the number of such pairs that an atom of its first site has, on average.", "An element's sites are numbered as they come in the structure.", "The remaining notes are on the crystal's structure and ground state.", "r²SCAN's large moments can open a gap in a chalcogenide or pnictide of Fe, Co or Ni that is really a metal, as FeSe is, though a real gap may also be over twice as wide.", "r²SCAN+rVV10 can choose the wrong magnetic order, or give one to a crystal that really has none."], "caution": "Some of these results are doubtful; see the notes after them.", "structure": {"cell": {"a": 3.619, "c": 11.705}, "sites": [["Ni", "1a", 0, 0, 0], ["V", "2c", 0, 0, 0.256], ["Se", "2d", "1/3", "2/3", 0.1173], ["Se", "2d", "1/3", "2/3", 0.6291]], "relaxed_in": "r²SCAN+rVV10", "starting_structure": "a calculated one from the Materials Project"}, "values": {"neel_temperature_K": 344, "mean_field_temperature_K": 497, "curie_weiss_temperature_K": -159, "model_keeps_the_order": true, "magnon_bandwidth_meV": 222, "mean_spins_with_what_they_induce_μB": {"Ni": 1.52, "V": 1.77}, "chief_couplings": [{"pair": "Ni–V", "distance_Å": 3.0, "neighbours": 2, "spins": "opposed", "J_meV": -28.5}, {"pair": "Ni–V", "distance_Å": 4.7, "neighbours": 12, "spins": "opposed", "J_meV": -5.4}, {"pair": "Ni–V", "distance_Å": 6.95, "neighbours": 6, "spins": "opposed", "J_meV": 1.0}, {"pair": "Ni–V", "distance_Å": 6.95, "neighbours": 6, "spins": "opposed", "J_meV": -0.9}, {"pair": "Ni–V", "distance_Å": 7.83, "neighbours": 12, "spins": "opposed", "J_meV": -0.5}, {"pair": "Ni–Ni", "distance_Å": 3.62, "neighbours": 6, "spins": "parallel", "J_meV": 4.4}, {"pair": "V–V", "distance_Å": 3.62, "neighbours": 6, "spins": "parallel", "J_meV": 6.3}, {"pair": "V–V", "distance_Å": 8.48, "neighbours": 3, "spins": "opposed", "J_meV": -0.36}, {"pair": "V–V", "distance_Å": 8.48, "neighbours": 3, "spins": "opposed", "J_meV": -0.05}]}, "ground_state": {"method": "r²SCAN+rVV10", "program": "dft", "energy_above_hull_meV_per_atom": 69, "magnetic_order": "antiferromagnetic", "kind_of_order_is_decided_in_this_method": false}, "notes_on_the_results": {"notes": ["In this calculation it is an insulator, with a gap of 0.23 eV. That is judged on a k-mesh, between whose points so narrow a gap may close. The moment on Se1 (0.12 μB) counts as induced, and not as a spin. Induced moments are by Hirshfeld's partitioning.", "All of one atom's couplings add up to: Ni +158, V +109 meV. In such a sum each counts as positive where it favours this order. The model fades them out between 7 and 14 Å, and each sum is of the faded ones, though the chief couplings are given whole. In the model, parallel spins lie 86 meV per spin above this order, with the structure held.", "In the model this order is stable against every small turn, so no spiral, canting or other order lies lower.", "In one direction its order has next to no stiffness, since its layers or chains are hardly coupled or since couplings cancel, and a lone layer or chain of such spins never quite orders. So the Monte Carlo's figure is only an estimate: the temperature at which the order spreads across the finite sample that was simulated, or across one of its layers. Whether and where the real crystal orders would depend on its anisotropy and on quantum fluctuations, which are left out.", "The magnons are from linear spin-wave theory without anisotropy, and a softer mode lies below the long waves, so no speed is given for them.", "The response is on a k-mesh of 144 points, with a smearing of 0.05 eV.", "With the same couplings, quantum spins that all had one S would have mean-field and Curie–Weiss temperatures (S + 1)/S times as large as these classical ones. But the model's moments differ in size, and if the real spins do too, no such factor holds.", "For Cr, Mn, Fe and Ni, r²SCAN's couplings are usually too strong (judging by Alaei et al., arXiv:2504.15764). Classical spins order too low, which partly hides that in the temperature.", "The remaining notes are on the crystal's structure and ground state.", "The crystal's relaxation began in space group C2/m with 7 atoms in the primitive cell, and ended within 0.03 Å of the higher symmetry of space group P-3m1.", "Another structure of this formula, a measured one (COD 4344328) in space group C2/m, lies 51 meV per atom below the crystal.", "The magnetic order is undecided, since the lowest states are too close to rank with confidence."]}, "run_times": {"this_property": ["r²SCAN single point (14 atoms, 60 k-points, spin-polarised, light settings): 20 s on 4 vCPUs (Intel Xeon).", "r²SCAN single point with exchange couplings (14 atoms, 144 k-points, spin-polarised): 6.8 min on 16 vCPUs (Intel Xeon).", "UppASD, classical Heisenberg Monte Carlo temperature scan with the model's ground state and spin waves (6 spins and 816 couplings per cell, supercells of some thousands of spins): 8.4 min on 2 vCPUs (AMD EPYC).", "Together these used 2.1 vCPU-hours."]}}